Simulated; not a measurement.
{"formula": "SrCuCrTe3", "space_group": "Cmcm", "property": "relaxed structure and formation energy", "method": {"name": "r²SCAN+rVV10", "program": "dft"}, "notes": ["A learned potential took the relaxation's first steps, and DFT finished it. No distortion of lower symmetry was looked for, except any that an order of spins or orbitals brings, so the crystal may be unstable against one.", "The values with spin–orbit coupling rest on a further run, with no atom moved and the spins started along c. All the others leave it out.", "The hull is built from a list of measured and predicted phases of these elements, in the same method. Most of those were relaxed by a learned potential and then loosely by DFT, which in a few left the potential's cell as it was.", "In our tests the cohesive energies of 22 transition metals missed by 0.4 eV per atom on average, and a compound carries its elements' errors in proportion.", "The states at the Fermi level are averaged over about 0.1 eV.", "A label such as Te1 counts that element's sites, in the structure's order.", "Our list of phases has no other structure of this formula, so none was compared.", "r²SCAN+rVV10 can give a metal moments that are too large, or that the real one lacks, and can choose the wrong order."], "caution": "Some of these results are doubtful; see the notes after them.", "structure": {"cell": {"a": 4.19, "b": 13.78, "c": 10.725}, "sites": [["Sr", "4c", 0, 0.2386, 0.25], ["Cu", "4c", 0, 0.5375, 0.25], ["Cr", "4a", 0, 0, 0], ["Te", "4c", 0, 0.9286, 0.25], ["Te", "8f", 0, 0.3675, 0.5425]], "relaxed_in": "r²SCAN+rVV10", "before_relaxation": {"source": "a calculated one from the Open Quantum Materials Database", "space_group": "Cmcm", "cell": {"a": 4.19, "b": 13.939, "c": 10.717}, "sites": [["Sr", "4c", 0, 0.2368, 0.25], ["Cu", "4c", 0, 0.5382, 0.25], ["Cr", "4a", 0, 0, 0], ["Te", "4c", 0, 0.928, 0.25], ["Te", "8f", 0, 0.3691, 0.5389]]}}, "values": {"formation_energy_eV_per_atom": -0.823, "energy_above_hull_meV_per_atom": 86, "cohesive_energy_eV_per_atom": 3.71, "band_gap_eV": 0.0, "states_at_fermi_level_per_eV_per_atom": 0.17, "unenhanced_sommerfeld_coefficient_mJ_per_K2_per_mol_of_atoms": 0.4, "density_g_per_cm3": 6.29, "volume_Å3_per_atom": 25.8, "magnetic_order": "ferromagnetic", "kind_of_order_is_decided_in_this_method": false, "net_moment_μB_per_formula_unit": 3.03, "formation_energy_with_spin_orbit_eV_per_atom": -0.817, "band_gap_with_spin_orbit_eV": 0.0, "states_at_fermi_level_with_spin_orbit_per_eV_per_atom": 0.17, "dimensions_of_bonding": 3, "is_polar": false, "nearest_neighbours_Å": {"Cu–Te": 2.58, "Cr–Te": 2.82, "Sr–Te": 3.35}, "neighbours": {"Sr": "8 Te (2 at 3.35, 4 at 3.39 and 2 at 3.61 Å) and 2 Cu at 3.47 Å [1 more Te at 4.27 Å]", "Cu": "4 Te at 2.58 Å [CuTe₄ tetrahedron, angles 107 to 119°]", "Cr": "6 Te (4 at 2.82 and 2 at 2.86 Å) [CrTe₆ octahedron, angles 84 to 96°]", "Te1": "2 Cu at 2.58 Å (109° apart), 2 Cr at 2.86 Å and 2 Sr at 3.35 Å", "Te2": "1 Cu at 2.58 Å, 2 Cr at 2.82 Å and 3 Sr (2 at 3.39 and 1 at 3.61 Å)"}, "shortest_distances_of_other_pairs_Å": {"Cu–Cr": 3.44}, "lowest_mixture_of_other_formulas": [{"formula": "CuCr2Te4", "space_group": "Fd-3m", "share_of_atoms": 0.583, "formation_energy_eV_per_atom": -0.391, "structure_is_from": "the Materials Project"}, {"formula": "SrTe", "space_group": "Fm-3m", "share_of_atoms": 0.333, "formation_energy_eV_per_atom": -2.04, "structure_is_from": "the Materials Project"}, {"formula": "Cu", "share_of_atoms": 0.083}], "energy_above_that_mixture_meV_per_atom": 86}, "notes_on_the_results": {"notes": ["Through its 8 Te, Sr shares faces with 2 Sr, edges with 4 Sr, 3 Cu and 6 Cr, and corners with 4 Cu and 4 Cr. Through its 4 Te, Cu shares edges with 3 Sr and 4 Cr, and corners with 4 Sr and 2 Cu (Cu–Te–Cu 109°). Through its 6 Te, Cr shares edges with 6 Sr, 4 Cu and 2 Cr, and corners with 4 Sr and 2 Cr (Cr–Te–Cr 140°).", "The formation energy is relative to fcc Sr (ferromagnetic in r²SCAN+rVV10, unlike the real metal; the moments lower that metal by about 8 meV per Sr atom), fcc Cu, antiferromagnetic bcc Cr and trigonal Te.", "The magnetic order is undecided, since the lowest states are too close to rank with confidence.", "It has no gap, as the valence and conduction bands overlap, by at least 0.52 eV.", "With spin–orbit coupling it has no gap, as the valence and conduction bands, of both spins together, overlap by at least 0.66 eV. Without it there is none, as they overlap by at least 0.52 eV. The two overlaps come from different k-points, so a change in them needn't all be the coupling's."], "on_the_method": {"known_error": "On compounds with a large volume per atom in our tests, it missed measured formation enthalpies by 0.06 eV per atom and volumes by 1.7% on average. Its competing phases and elements may have used any of our builds. Put on one zero, their energies agreed within 0.13 meV per atom in nine of ten, but about one magnetic run in fifty ended in another state."}}, "run_times": {"relaxation_and_ground_state": ["The learned potential PET-OMat, first guess at the structure, which DFT may not use (12 atoms): 13 s on 4 vCPUs (AMD EPYC).", "r²SCAN+rVV10 single point (12 atoms, 48 k-points, spin-polarised): 20 s on 4 vCPUs (AMD EPYC).", "r²SCAN+rVV10 single point, 13 runs (spin-polarised): from 10 s (12 atoms, 180 k-points, light settings) to 50 s (24 atoms, 90 k-points, light settings) on 16 vCPUs (AMD EPYC), summing to 5.9 min.", "r²SCAN+rVV10 relaxation (12 atoms, 144 k-points, spin-polarised, 6 steps): 19 s on 16 vCPUs (AMD EPYC).", "r²SCAN+rVV10 single point with band energies, 4 runs (12 atoms, 288 k-points, spin-polarised): from 18 s (bands at 22 k-points) to 39 s (bands at 150 k-points) on 16 vCPUs (AMD EPYC), summing to 96 s.", "r²SCAN+rVV10 single point with density of states (12 atoms, 96 k-points, 768-point k-mesh for the density of states, spin-polarised): 28 s on 16 vCPUs (AMD EPYC).", "r²SCAN+rVV10+SOC single point with density of states (12 atoms, 96 k-points, 768-point k-mesh for the density of states): 77 s on 16 vCPUs (AMD EPYC).", "r²SCAN+rVV10+SOC single point with band energies (12 atoms, 96 k-points, bands at 16 k-points): 39 s on 16 vCPUs (AMD EPYC).", "Together these used 2.8 vCPU-hours."]}}